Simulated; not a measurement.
{"formula": "CuSnF6", "space_group": "P-1", "property": "Mössbauer parameters", "of": {"nucleus": "119Sn"}, "method": {"name": "r²SCAN", "program": "dft", "known_error": "In our tests its isomer shifts missed 27 measured ones by 0.12 mm/s on average, and its splittings were typically a quarter off, and too large for tin(II)."}, "notes": ["The parameters are for atoms at rest. The splitting has the sign of eQVzz, for the excited nucleus's tabulated quadrupole moment Q of −132 mb (Stone, IAEA, INDC(NDS)-0833, 2021).", "The hyperfine field rests on the calculated magnetic order, leaves out its orbital and dipolar parts, and isn't given as a value. At Sb in Pd₂MnSb it was 15% too large (Phys. Rev. C 13, OSTI 7362589).", "The isomer shift is against CaSnO₃ or SnO₂, from the density at the nucleus by a straight line that is fitted to measured shifts. How well it ranks similar crystals hasn't been tested.", "Spin–orbit coupling is left out, which can move the gradients at and beside Sn. In our tests it moved some heavy elements' by next to nothing, and Bi's in Bi₂Se₃ by over half.", "The gradients are those of the magnetic state, whose order, uneven filling of the orbitals or slight distortion can give a site a gradient or an asymmetry that the structure's symmetry forbids.", "The remaining notes are on the crystal's structure and ground state.", "r²SCAN can choose the wrong magnetic order, or give one to a crystal that really has none."], "caution": "The crystal's structure or ground state is in some doubt; see the notes after the results.", "structure": {"cell": {"a": 5.023, "b": 5.081, "c": 5.404, "alpha": 63.18, "beta": 89.67, "gamma": 62.08}, "sites": [["Cu", "1a", 0, 0, 0], ["Sn", "1f", 0.5, 0, 0.5], ["F", "2i", 0.1212, 0.1247, 0.2484], ["F", "2i", 0.2434, 0.1371, 0.7518], ["F", "2i", 0.4057, 0.4703, 0.2645]], "relaxed_in": "r²SCAN", "starting_structure": "a measured one from the Crystallography Open Database"}, "values": {"sites": {"Sn": {"isomer_shift_mm_per_s": -0.28, "quadrupole_splitting_mm_per_s": 0.83, "Vzz_1e21_V_per_m2": -9.97, "asymmetry": 0.08, "Vzz_axis": "towards a neighbouring F", "contact_hyperfine_field_T": null}}}, "ground_state": {"method": "r²SCAN", "program": "dft", "energy_above_hull_meV_per_atom": 0, "magnetic_order": "antiferromagnetic"}, "notes_on_the_results": {"notes": ["At Sn the calculation gives a contact hyperfine field of zero.", "By Löwdin's projections, Sn's valence shell holds 0.71 s and 1.18 p electrons, of which the p orbital along the axis of Vzz holds 0.40 electrons, and the two across it 0.39 each on average. These counts move charge from anions to cations, so they compare only between sites with like neighbours, and to about 0.03 electron. So small an imbalance says little about the gradient. In a few test crystals an s electron was worth about +3.6 mm/s of shift, and a p electron −0.4.", "The remaining notes are on the crystal's structure and ground state.", "Without a U, the gap in r²SCAN of a compound with moments on an open d shell can be several times too narrow."]}, "run_times": {"this_property": ["r²SCAN single point with electric field gradients (16 atoms, 192 k-points, spin-polarised): 18 s on 16 vCPUs (AMD EPYC).", "r²SCAN single point (16 atoms, 192 k-points, spin-polarised): 86 s on 16 vCPUs (Intel Xeon).", "Together these used 28 vCPU-minutes."]}}